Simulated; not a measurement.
{"formula": "SrHgCd2F8", "space_group": "Pmmm", "property": "effective masses", "method": {"name": "r²SCAN without spin–orbit coupling or phonons, as the bare bands' conductivity masses, averaged over each edge's carriers at 300 K", "program": "The DFT code and BoltzTraP2 26.3.1", "known_error": "We have no test on bands as narrow as its holes', whose masses depend strongly on the functional, and whose real carriers often hop as small polarons, while in our tests the electrons' masses of 12 semiconductors were 8% off HSE06's."}, "notes": ["A carrier's mass is the harmonic mean over directions.", "The distance to the next band is the least at one k-point, among the states within 0.1 eV of the edge.", "Spin–orbit coupling on its heavy atoms can change the masses markedly.", "Coordinates of k are in the reciprocal axes of the conventional cell.", "The remaining notes are on the crystal's structure and ground state.", "The gap of a halide in r²SCAN is typically 25 to 35% too narrow, by our tests.", "With spin–orbit coupling a gap in r²SCAN is usually too narrow, so it needn't be nearer the real one than the gap without."], "caution": "Some of these results are doubtful; see the notes after them.", "values": {"electron_mass_mₑ": 0.51, "electron_masses_by_direction_mₑ": {"along b": 0.47, "along a": 0.49, "along c": 0.59}, "electron_density_of_states_mass_mₑ": 0.51, "effective_density_of_conduction_states_at_300_K_per_cm3": 9e+18, "conduction_bottom_at": "Γ", "distance_to_the_next_conduction_band_eV": 3.03, "hole_mass_mₑ": 4.5, "hole_masses_by_direction_mₑ": {"along b": 2.0, "along a": 6.8, "along c": 27}, "hole_density_of_states_mass_mₑ": 7.7, "effective_density_of_valence_states_at_300_K_per_cm3": 5.3e+20, "valence_top_at": "zone-boundary point k = (0.5, 0, 0.5)", "distance_to_the_next_valence_band_eV": 0.0}, "structure": {"cell": {"a": 3.913, "b": 5.558, "c": 7.771}, "sites": [["Sr", "1a", 0, 0, 0], ["Hg", "1c", 0, 0, 0.5], ["Cd", "2t", 0.5, 0.5, 0.2546], ["F", "2o", 0.5, 0.2656, 0], ["F", "2p", 0.5, 0.2563, 0.5], ["F", "4u", 0, 0.2617, 0.2563]], "relaxed_in": "r²SCAN", "starting_structure": "a calculated one from the Alexandria database"}, "ground_state": {"method": "r²SCAN", "program": "dft", "energy_above_hull_meV_per_atom": 15, "magnetic_order": "none"}, "notes_on_the_results": {"notes": ["With spin–orbit coupling the valence top is at Γ, so the holes' masses may differ from these."]}, "run_times": {"this_property": ["r²SCAN single point with band energies, 2 runs (12 atoms, 48 k-points): 6 s (bands at 4 k-points) and 11 s (bands at 69 k-points) on 4 vCPUs (AMD EPYC).", "r²SCAN single point with band energies, 4 runs (12 atoms, 48 k-points): from 6 s (bands at 320 k-points) to 12 s (bands at 252 k-points) on 16 vCPUs, summing to 36 s.", "BoltzTraP2, band interpolation and Boltzmann transport (12 atoms, 5 bands, 574 irreducible k-points): 31 s on 4 vCPUs (Intel Xeon).", "Together these used 13 vCPU-minutes."]}}